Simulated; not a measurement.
{"formula": "Sr3CoIrO6", "space_group": "C2/c", "property": "phonon spectrum", "method": {"name": "harmonic phonons by finite displacements in r²SCAN+U", "program": "The DFT code for the forces and phonopy 4.13 for the interpolation, with our own scripts for the force constants and sums", "known_error": "In our tests of r²SCAN on magnetic insulators, mostly with a U, the highest optical frequency at Γ, without any longitudinal shift, was typically 1% from the measured one and at worst 35% (17 crystals), and the entropy, which lacks the spins' part, up to 22% too low (4)."}, "notes": ["The force constants are from frozen waves at 6 distinct wavevectors, on a superlattice that is at least 13 Å across.", "The LO–TO splitting is from Born charges and ε∞ found by perturbation theory with PBEsol+U, on the crystal as relaxed in PBEsol+U, with a U of 3.32 eV on Co and 2.5 eV on Ir, so the longitudinal modes and the highest frequency are less sure than the rest.", "The sums over the modes are given whether or not the crystal survives to each temperature, and leave out anharmonicity, thermal expansion and the spins' part.", "An instability between the calculated wavevectors could be missed, as could a weak one to a uniform strain.", "The Debye temperature is that of a Debye spectrum with the same mean frequency, and can lie far from the usual one, which rests on the sound waves.", "The dispersion's lines are in the reciprocal axes of the conventional cell, and run from Γ up to the wave that doubles the primitive cell. A point with * is interpolated, which is least sure for the lowest branches, and can make a real mode imaginary. At ζ = 0 the longitudinal modes have their shift for that direction.", "Wavevectors q are in the reciprocal axes of the conventional cell.", "The values leave out spin–orbit coupling.", "The remaining notes are on the crystal's structure and ground state.", "The magnetic orders were compared without spin–orbit coupling, which is strong on Ir, and can change which is lowest.", "r²SCAN+U can choose the wrong magnetic order, or give one to a crystal that really has none.", "With a U, an order of the d orbitals can distort a crystal far more than it really does."], "caution": "Some of these results are doubtful; see the notes after them.", "structure": {"cell": {"a": 9.39, "b": 9.62, "c": 6.605, "beta": 93.19}, "sites": [["Sr", "4e", 0, 0.113, 0.25], ["Sr", "8f", 0.1822, 0.4308, 0.3826], ["Co", "4e", 0, 0.7436, 0.25], ["Ir", "4c", 0.25, 0.25, 0], ["O", "8f", 0.0564, 0.3453, 0.0289], ["O", "8f", 0.1267, 0.0889, 0.9073], ["O", "8f", 0.2289, 0.3189, 0.7141]], "relaxed_in": "r²SCAN+U (U = 2.3 eV on Co)", "starting_structure": "a calculated one from the Materials Cloud three-dimensional crystals database, as copied in the data set Massive Atomic Diversity"}, "values": {"has_imaginary_modes": false, "highest_frequency_cm-1": 649, "optical_frequencies_at_gamma_cm-1": [70, 102, 114, 116, 116, 117, 123, 124, 126, 130, 131, 133, 141, 142, 145, 157, 158, 169, 170, 171, 179, 185, 186, 188, 193, 194, 200, 203, 211, 227, 244, 255, 255, 275, 290, 302, 306, 307, 317, 322, 340, 343, 347, 355, 356, 375, 378, 387, 399, 436, 481, 506, 516, 529, 547, 562, 571, 574, 574, 595, 600, 626, 649], "frequencies_at_zone_boundary_cm-1": {"q = (1, 0, 0)": [32, 73, 81, 92, 93, 95, 102, 106, 112, 118, 127, 130, 132, 134, 142, 147, 147, 148, 155, 157, 161, 162, 165, 174, 178, 179, 181, 188, 191, 197, 202, 215, 216, 247, 259, 267, 273, 294, 295, 302, 320, 328, 340, 342, 342, 346, 367, 373, 375, 381, 386, 402, 442, 467, 521, 536, 544, 552, 562, 569, 587, 591, 605, 621, 631, 637], "q = (1/2, 1/2, 0)": [63, 66, 76, 79, 94, 99, 107, 110, 116, 124, 124, 127, 132, 132, 135, 139, 141, 144, 148, 151, 158, 164, 174, 178, 183, 188, 190, 190, 200, 201, 211, 213, 220, 225, 257, 262, 287, 295, 300, 302, 318, 322, 336, 337, 339, 356, 366, 366, 372, 380, 392, 395, 459, 462, 518, 535, 542, 542, 562, 570, 586, 593, 604, 609, 634, 639], "q = (0, 0, 1/2)": [69, 69, 80, 80, 99, 99, 109, 109, 118, 118, 128, 128, 132, 132, 134, 134, 144, 144, 148, 148, 162, 162, 176, 176, 185, 185, 190, 190, 201, 201, 209, 209, 221, 221, 259, 259, 288, 288, 302, 302, 310, 310, 329, 329, 349, 349, 371, 371, 387, 387, 396, 396, 457, 457, 518, 518, 537, 537, 573, 573, 584, 584, 626, 626, 631, 631], "q = (1/2, 1/2, 1/2)": [74, 77, 81, 90, 91, 96, 104, 113, 116, 118, 120, 130, 131, 133, 140, 143, 146, 150, 157, 162, 162, 163, 167, 169, 178, 181, 183, 187, 197, 200, 203, 211, 212, 244, 246, 265, 278, 285, 305, 306, 307, 315, 325, 337, 342, 356, 366, 378, 381, 388, 392, 413, 438, 464, 510, 526, 543, 556, 563, 568, 593, 603, 608, 622, 624, 640], "q = (1, 0, 1/2)": [83, 83, 105, 105, 109, 109, 112, 112, 118, 118, 119, 119, 124, 124, 126, 126, 151, 151, 159, 159, 162, 162, 169, 169, 176, 176, 185, 185, 196, 196, 198, 198, 220, 220, 248, 248, 298, 298, 304, 304, 313, 313, 332, 332, 349, 349, 370, 370, 382, 382, 393, 393, 455, 455, 542, 542, 545, 545, 572, 572, 603, 603, 606, 606, 628, 628]}, "dispersion_cm-1": {"(ζ, 0, 0)": {"ζ = 0": [0, 0, 0, 70, 103, 114, 115, 117, 118, 124, 124, 126, 130, 131, 133, 142, 145, 150, 157, 158, 169, 171, 174, 179, 185, 186, 193, 193, 194, 200, 203, 211, 227, 252, 255, 255, 275, 291, 302, 306, 307, 322, 337, 340, 343, 347, 356, 360, 375, 380, 387, 421, 436, 481, 514, 516, 547, 562, 564, 574, 574, 593, 595, 600, 626, 649], "ζ = 1/2*": [42, 52, 86, 88, 94, 103, 109, 109, 115, 117, 119, 121, 128, 135, 136, 142, 144, 149, 152, 156, 157, 161, 170, 173, 183, 184, 191, 194, 196, 201, 208, 217, 222, 226, 261, 261, 285, 295, 304, 309, 310, 312, 333, 337, 344, 356, 364, 369, 373, 381, 389, 398, 456, 465, 529, 530, 531, 549, 567, 573, 576, 594, 599, 614, 630, 642], "ζ = 1": [32, 73, 81, 92, 93, 95, 102, 106, 112, 118, 127, 130, 132, 134, 142, 147, 147, 148, 155, 157, 161, 162, 165, 174, 178, 179, 181, 188, 191, 197, 202, 215, 216, 247, 259, 267, 273, 294, 295, 302, 320, 328, 340, 342, 342, 346, 367, 373, 375, 381, 386, 402, 442, 467, 521, 536, 544, 552, 562, 569, 587, 591, 605, 621, 631, 637]}, "(0, ζ, 0)": {"ζ = 0": [0, 0, 0, 70, 102, 114, 116, 116, 117, 123, 124, 126, 130, 131, 133, 141, 142, 149, 157, 158, 169, 170, 179, 183, 185, 188, 193, 194, 200, 203, 211, 211, 227, 244, 255, 255, 275, 290, 303, 306, 308, 317, 340, 343, 347, 352, 355, 356, 375, 378, 399, 403, 436, 481, 505, 517, 529, 562, 569, 571, 574, 595, 600, 623, 626, 649], "ζ = 1/2*": [26, 50, 73, 89, 94, 103, 109, 109, 113, 119, 123, 131, 132, 133, 140, 140, 143, 153, 155, 159, 164, 168, 171, 173, 175, 182, 187, 193, 201, 206, 208, 213, 218, 247, 254, 255, 285, 289, 302, 304, 314, 323, 335, 336, 346, 359, 359, 367, 367, 380, 396, 401, 439, 474, 515, 527, 537, 556, 563, 568, 581, 594, 604, 621, 629, 644], "ζ = 1": [32, 73, 81, 92, 93, 95, 102, 106, 112, 118, 127, 130, 132, 134, 142, 147, 147, 148, 155, 157, 161, 162, 165, 174, 178, 179, 181, 188, 191, 197, 202, 215, 216, 247, 259, 267, 273, 294, 295, 302, 320, 328, 340, 342, 342, 346, 367, 373, 375, 381, 386, 402, 442, 467, 521, 536, 544, 552, 562, 569, 587, 591, 605, 621, 631, 637]}, "(0, 0, ζ)": {"ζ = 0": [0, 0, 0, 70, 103, 114, 115, 117, 117, 123, 124, 126, 130, 133, 133, 141, 142, 145, 157, 158, 169, 171, 179, 180, 185, 186, 193, 194, 200, 203, 205, 211, 227, 244, 255, 255, 275, 298, 302, 306, 307, 317, 322, 340, 343, 347, 356, 373, 375, 387, 389, 417, 436, 481, 506, 516, 540, 547, 562, 574, 574, 595, 600, 626, 633, 649], "ζ = 1/4*": [36, 40, 68, 79, 97, 108, 111, 113, 118, 121, 122, 127, 131, 131, 133, 140, 143, 148, 151, 156, 165, 168, 176, 177, 183, 189, 192, 195, 200, 202, 204, 213, 219, 235, 256, 259, 279, 298, 300, 302, 308, 313, 325, 337, 343, 353, 357, 377, 381, 389, 389, 408, 443, 474, 510, 519, 538, 543, 568, 573, 574, 596, 607, 627, 632, 644], "ζ = 1/2": [69, 69, 80, 80, 99, 99, 109, 109, 118, 118, 128, 128, 132, 132, 134, 134, 144, 144, 148, 148, 162, 162, 176, 176, 185, 185, 190, 190, 201, 201, 209, 209, 221, 221, 259, 259, 288, 288, 302, 302, 310, 310, 329, 329, 349, 349, 371, 371, 387, 387, 396, 396, 457, 457, 518, 518, 537, 537, 573, 573, 584, 584, 626, 626, 631, 631]}}, "density_of_states": {"bin_width_cm-1": 40, "percent_of_modes": [0, 3, 11, 16, 13, 7, 4, 8, 7, 8, 1, 3, 1, 5, 6, 6, 1]}, "mean_frequency_cm-1": 286, "mean_frequency_by_element_cm-1": {"Sr": 147, "Co": 167, "Ir": 190, "O": 391}, "debye_temperature_of_the_mean_frequency_K": 548, "widest_gap_cm-1": 24, "branch_groups": [{"branches": 36, "range_cm-1": [0, 267], "kinetic_energy_percent": {"Sr": 49, "O": 21, "Co": 16, "Ir": 14}}, {"branches": 16, "range_cm-1": [273, 426], "kinetic_energy_percent": {"O": 94}}, {"branches": 2, "range_cm-1": [436, 481], "kinetic_energy_percent": {"O": 97}}, {"branches": 12, "range_cm-1": [505, 649], "kinetic_energy_percent": {"O": 95}}], "zero_point_energy_meV_per_atom": 53.1, "vibrational_free_energy_meV_per_atom": {"50 K": 53, "100 K": 51, "200 K": 39, "298 K": 18, "600 K": -84, "1000 K": -276}, "vibrational_entropy_J_per_K_mol_atoms": {"50 K": 1.7, "100 K": 6.6, "200 K": 16.3, "298 K": 24.0, "600 K": 39.7, "1000 K": 52.1}, "isochoric_heat_capacity_J_per_K_mol_atoms": {"50 K": 4.1, "100 K": 10.4, "200 K": 17.6, "298 K": 20.8, "600 K": 23.7, "1000 K": 24.5}, "isochoric_specific_heat_at_298_K_J_per_g_K": 0.374, "mean_on_site_force_constant_N_per_m": {"Sr": 123, "Co": 118, "Ir": 632, "O": 165}, "rms_displacement_along_one_axis_at_298_K_Å": {"Sr": 0.077, "Co": 0.094, "Ir": 0.058, "O": 0.089}, "rms_displacement_along_one_axis_at_0_K_Å": {"Sr": 0.038, "Co": 0.046, "Ir": 0.026, "O": 0.058}, "rms_displacement_by_axis_at_298_K_Å": {"Sr": {"a": 0.079, "b": 0.076, "c": 0.075}, "Co": {"a": 0.1, "b": 0.09, "c": 0.094}, "Ir": {"a": 0.057, "b": 0.059, "c": 0.057}, "O": {"a": 0.093, "b": 0.089, "c": 0.084}}}, "ground_state": {"method": "r²SCAN+U", "program": "dft", "energy_above_hull_meV_per_atom": 0, "magnetic_order": "ferromagnetic", "kind_of_order_is_decided_in_this_method": false}, "notes_on_the_results": {"notes": ["The optical frequencies at Γ are without the shift of the longitudinal modes, which takes none above the highest.", "The zone's boundary is listed only where a wave doubles the cell. The softest mode there has 44% of its kinetic energy on O, 29% on Co and 27% on Sr. O moves furthest.", "The forces are those of its calculated ferromagnetic order at 0 K.", "Its d or f orbitals are ordered, and how its modes split depends on which of their states the search found.", "The remaining notes are on the crystal's structure and ground state.", "The crystal's relaxation began in space group R-3c with 22 atoms in the primitive cell, and didn't keep that symmetry.", "The magnetic order is undecided, since the lowest states are too close to rank with confidence.", "The crystal has moments on Ir, which has no U, and in our tests on such compounds the gap in r²SCAN+U was typically a third of HSE06's."]}, "run_times": {"this_property": ["r²SCAN+U single point, 161 runs (spin-polarised): from 57 s (22 atoms, 240 k-points) to 15 min (44 atoms, 120 k-points) on 16 vCPUs, summing to 16 h.", "PBEsol+U single point, 4 runs (22 atoms, spin-polarised): from 14 s (16 k-points, light settings) to 21 s (32 k-points) on 4 vCPUs (AMD EPYC), summing to 69 s.", "PBEsol+U single point (22 atoms, 128 k-points, spin-polarised): 18 s on 16 vCPUs (AMD EPYC).", "PBEsol+U search for the lowest filling of the orbitals, 2 runs (22 atoms, 12 k-points, spin-polarised, light settings): 11 s to 1.9 min each on 4 vCPUs (AMD EPYC).", "PBEsol+U relaxation, 2 runs (22 atoms, spin-polarised): 22 s (128 k-points, 2 steps) and 33 s (75 k-points, 8 steps) on 16 vCPUs (AMD EPYC).", "PBEsol+U single point with band energies, 2 runs (22 atoms, 128 k-points, spin-polarised): 36 s (bands at 114 k-points) and 57 s (bands at 29 k-points) on 16 vCPUs.", "PBEsol+U DFPT permittivity and Born charges with their ground state (22 atoms, 128 k-points, 128-point k-mesh for the field's response in a reduced basis, spin-polarised): 5.7 min on 32 vCPUs (AMD EPYC).", "phonopy, phonon spectrum and thermal properties from given force constants (22 atoms): 7 s on 4 vCPUs (AMD EPYC).", "phonopy, phonon density of states from given force constants (22 atoms): 4 s on 4 vCPUs (AMD EPYC).", "phonopy, phonon dispersion from given force constants (22 atoms): 3 s on 4 vCPUs (AMD EPYC).", "Together these used 257 vCPU-hours."]}}